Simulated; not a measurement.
{"formula": "La3In2", "space_group": "P4/mbm", "property": "relaxed structure and formation energy", "method": {"name": "r²SCAN", "program": "dft", "known_error": "On alloys and other crystals with few anions or none in our tests, it missed measured formation enthalpies by 0.05 eV per atom and volumes by 1.5% on average. Its competing phases and elements may have used any of our builds. Put on one zero, their energies agreed within 0.13 meV per atom in nine of ten, but about one magnetic run in fifty ended in another state."}, "notes": ["The hull is built from a list of measured and predicted phases of these elements, in the same method. Most of those were relaxed by a learned potential and then loosely by DFT, which in a few left the potential's cell as it was.", "The states at the Fermi level are averaged over about 0.1 eV.", "A label such as La1 counts that element's sites, in the structure's order.", "The formation energy is relative to double hcp La and tetragonal In."], "caution": "Some of these results are doubtful; see the notes after them.", "structure": {"cell": {"a": 8.454, "c": 4.797}, "sites": [["La", "2a", 0, 0, 0], ["La", "4h", 0.1724, 0.6724, 0.5], ["In", "4g", 0.3783, 0.8783, 0]], "relaxed_in": "r²SCAN", "before_relaxation": {"source": "a calculated one from the Alexandria database", "space_group": "P4/mbm", "cell": {"a": 8.43, "c": 4.776}, "sites": [["La", "2a", 0, 0, 0], ["La", "4h", 0.1715, 0.6715, 0.5], ["In", "4g", 0.3766, 0.8766, 0]]}}, "values": {"formation_energy_eV_per_atom": -0.525, "energy_above_hull_meV_per_atom": 45, "cohesive_energy_eV_per_atom": 3.84, "band_gap_eV": 0.0, "states_at_fermi_level_per_eV_per_atom": 1.03, "unenhanced_sommerfeld_coefficient_mJ_per_K2_per_mol_of_atoms": 2.42, "density_g_per_cm3": 6.26, "volume_Å3_per_atom": 34.29, "magnetic_order": "antiferromagnetic", "kind_of_order_is_decided_in_this_method": false, "net_moment_μB_per_formula_unit": 0.0, "dimensions_of_bonding": 3, "is_polar": false, "nearest_neighbours_Å": {"In–In": 2.91, "La–In": 3.36}, "neighbours": {"La1": "4 In at 3.36 Å and 8 La at 3.94 Å [distorted cuboctahedron]", "La2": "6 In (2 at 3.44 and 4 at 3.48 Å) and 4 La at 3.94 Å", "In": "1 In at 2.91 Å and 8 La (2 at 3.36, 2 at 3.44 and 4 at 3.48 Å)"}, "lowest_mixture_of_other_formulas": [{"formula": "La5In3", "space_group": "I4/mcm", "share_of_atoms": 0.8, "formation_energy_eV_per_atom": -0.547, "structure_is_by_analogy": true}, {"formula": "LaIn", "space_group": "I4/mmm", "share_of_atoms": 0.2, "formation_energy_eV_per_atom": -0.66, "structure_is_from": "our own calculations"}], "energy_above_that_mixture_meV_per_atom": 45}, "notes_on_the_results": {"notes": ["DFT reaches this structure both by itself and after a learned potential has taken the relaxation's first steps. No distortion of lower symmetry was looked for, except any that an order of spins or orbitals brings, so the crystal may be unstable against one.", "Another structure of this formula, one from Alexandria in space group Immm, lies 27 meV per atom below the crystal. That structure has a formation energy of −0.552 eV per atom and 32.2 Å³ per atom, and is listed with 5 atoms in its primitive cell. On its own mesh of k-points, that structure's gap is zero in r²SCAN.", "The magnetic order is undecided, since the lowest states are too close to rank with confidence. Only some starts reach its moments, and DFT often gives such a metal moments that the real one lacks, so this one's may not be real.", "In its magnetic order, a distortion shifts atoms by up to 0.03 Å, which is averaged out in the structure that is given."]}, "run_times": {"relaxation_and_ground_state": ["The learned potential PET-MAD, first guess at the structure, which DFT may not use (10 atoms): 13 s on 4 vCPUs (AMD EPYC).", "r²SCAN single point, 9 runs (10 atoms): from 7 s (90 k-points, light settings) to 65 s (90 k-points, spin-polarised, light settings) on 4 vCPUs (Intel Xeon), summing to 5.6 min.", "r²SCAN single point, 5 runs (spin-polarised): from 14 s to 69 s (both of those: 10 atoms, 90 k-points, light settings) on 16 vCPUs, summing to 2.8 min.", "r²SCAN relaxation, 6 runs (10 atoms, spin-polarised): from 10 s (54 k-points, 3 steps) to 2.7 min (128 k-points, 7 steps) on 16 vCPUs, summing to 6.2 min.", "r²SCAN single point with band energies (10 atoms, 250 k-points, bands at 145 k-points, spin-polarised): 3.6 min on 16 vCPUs (Intel Xeon).", "Together these used 3.7 vCPU-hours."]}}